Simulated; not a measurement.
{"formula": "Sc6Ru7Ga16", "space_group": "Fm-3m", "property": "electric field gradients and quadrupole couplings", "method": {"name": "r²SCAN", "program": "dft", "known_error": "In our tests on 74 crystals, 83 quadrupole couplings of various elements lay typically 10% from the measured ones, and within 25% four times in five, though small ones can be far off."}, "notes": ["The gradients are for atoms at rest. Vzz is the tensor's principal value of largest size. A coupling is the size of eQVzz/h, for the isotope's tabulated quadrupole moment Q (Stone, IAEA, INDC(NDS)-0833, 2021). A site's number counts its element's sites in the structure's order."], "caution": "Some of these results are doubtful; see the notes after them.", "values": {"sites": {"Sc": {"Vzz_1e21_V_per_m2": 4.25, "asymmetry": 0.0, "isotope": "45Sc", "quadrupole_coupling_size_MHz": 22.6, "highest_NQR_line_MHz": 4.85}, "Ru1": {"Vzz_1e21_V_per_m2": 0.0}, "Ru2": {"Vzz_1e21_V_per_m2": -3.35, "asymmetry": 0.36, "isotope": "101Ru", "quadrupole_coupling_size_MHz": 37.3, "highest_NQR_line_MHz": 10.9}, "Ga1": {"Vzz_1e21_V_per_m2": 2.98, "asymmetry": 0.0, "Vzz_axis": "along ⟨111⟩ (towards a neighbouring Ru)", "isotope": "69Ga", "quadrupole_coupling_size_MHz": 12.3, "highest_NQR_line_MHz": 6.16}, "Ga2": {"Vzz_1e21_V_per_m2": 13.2, "asymmetry": 0.0, "Vzz_axis": "along ⟨111⟩", "isotope": "69Ga", "quadrupole_coupling_size_MHz": 54.7, "highest_NQR_line_MHz": 27.4}}}, "structure": {"cell": {"a": 12.328}, "sites": [["Sc", "24e", 0.2741, 0, 0], ["Ru", "4a", 0, 0, 0], ["Ru", "24d", 0, 0.25, 0.25], ["Ga", "32f", 0.125, 0.125, 0.125], ["Ga", "32f", 0.3455, 0.3455, 0.3455]], "relaxed_in": "r²SCAN", "starting_structure": "a calculated one from the Materials Project"}, "ground_state": {"method": "r²SCAN", "program": "dft", "energy_above_hull_meV_per_atom": 46, "magnetic_order": "none"}, "notes_on_the_results": {"notes": ["By Löwdin's projections, Ga1's p orbital along the axis of Vzz holds 0.70 electrons, and the two across it 0.78 each on average; Ga2's p orbital along the axis of Vzz holds 0.65 electrons, and the two across it 0.81 each on average. These counts move charge from anions to cations, so they compare only between sites with like neighbours, and to about 0.03 electron. In our tests an imbalance of under 0.2 electron followed the gradient poorly.", "At Sc and Ru2, a coarser mesh of k-points may change the gradient by up to a quarter, or by 0.04 × 10²¹ V/m² where it is small."]}, "run_times": {"this_property": ["r²SCAN single point with electric field gradients (29 atoms, 6×6×6 k-mesh): 18 s on 16 vCPUs (AMD EPYC).", "r²SCAN single point with electric field gradients (29 atoms, 5×5×5 k-mesh): 44 s on 4 vCPUs (AMD EPYC).", "r²SCAN single point (29 atoms, 6×6×6 k-mesh): 24 s on 16 vCPUs (AMD EPYC).", "Together these used 14 vCPU-minutes."]}}